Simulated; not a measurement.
{"material": "Pm-3m LuMg(110) on Pm-3m YbIn(110)", "family": "joints between two conductors", "design": {"substrate": "YbIn", "film": "LuMg", "fit": 1}, "method": "One abrupt interface between two stoichiometric slabs in vacuum, at 0 K, with the film strained to the substrate. Indices are on the axes of each space group's standard setting. Each crystal was relaxed beforehand in r²SCAN+rVV10 in VASP. The learned potential PET-MAD ranked its faces and endings, and with D3 chose the arrangement, and but for magnetic metals and some other magnets set the film's thinning and inner displacements and each slab's far face, which DFT holds as they are. r²SCAN+rVV10 in our DFT code (PAW, 480 eV, dipole correction) relaxed up to 6 Å on each side of the interface, and the same atoms of each slab alone, for up to three pairs of endings. The values are those of the pair with the highest work of separation less the cost of its two cuts, which is the potential's less what the bare slabs gain in DFT.", "check_against_measurements": {"summary": "The works were compared with published values for 30 pairs. The 6 pairs of solid elements, whose values rest on estimated surface energies, were 0.27 J/m² off (root mean square), but the 24 of a metal on a carbide, nitride or boride, mostly measured as liquid drops and then raised by 28% (the median by which the solid metals' calculated surface energies exceed their liquids' measured surface tensions), were 1.3 J/m² too high on average, and their differences hardly beat predicting none (1.15 against 1.26 J/m²). The work functions of 41 faces, nearly all of elements, were 0.31 eV off, and 0.11 eV too low on average. Works between other compounds, and the distance, are unchecked. About a fifth of the library was added after this comparison: most of its magnets, ordered alloys and semimetals, every crystal of over 24 atoms, and those with Pr, Nd or a noble gas.", "properties": {"work of separation": {"bar": "missed, with an error in a change of 1.18 J/m², against a bar of 0.45 and 1.44 for predicting no change", "least_change_taken_as_resolved": "1.45 J/m²"}, "contact potential": {"bar": "missed, with an error in a change of 0.41 eV, against a bar of 0.30 and 0.82 for predicting no change", "least_change_taken_as_resolved": "0.45 eV"}}}, "known_limit": "Where our DFT code holds a lanthanide's 4f shell in the core, it uses pslibrary's PAW files with an added f projector. That projector was set by agreement with VASP, so a repeat in VASP isn't wholly independent.", "warnings": ["The 4f electrons of Lu are held in the core, as for a trivalent atom, by pslibrary's PAW files with an added f projector that was set by agreement with VASP.", "Nothing tests how far the two crystals would react in time, or whether this interface could be grown. Other faces, endings or oxygen contents can give very different values."], "substrate": {"formula": "YbIn", "space_group": "Pm-3m", "lattice_lengths_A": [3.741, 3.741, 3.741], "face": "(110)", "cells_in_the_ending": 1, "outer_planes_before_relaxing": "YbIn, YbIn at 2.6 Å", "on_the_relaxed_bare_face": "each element's outermost atom lies at a depth of 0.0 Å for Yb and 0.0 Å for In", "bare_work_function_eV": 3.7}, "film": {"formula": "LuMg", "space_group": "Pm-3m", "lattice_lengths_A": [3.71, 3.71, 3.71], "face": "(110)", "cells_in_the_ending": 1, "outer_planes_before_relaxing": "LuMg, LuMg at 2.6 Å", "on_the_relaxed_bare_face": "each element's outermost atom lies at a depth of 0.0 Å for Mg and 0.3 Å for Lu", "note": "The lattice lengths are the unstrained crystal's, and the bare levels the strained film's.", "bare_work_function_eV": 3.92}, "fit": "1 cell of LuMg(110) on 1 of YbIn(110), with [001] along [001], in 19.8 Å² and 20 atoms; the film is strained by +0.8% and +0.8% in the plane and −0.3% along its normal", "values": {"work_of_separation_J_per_m2": 2.25, "shortest_distance_across_A": 3.15, "contact_potential_eV": 0.22}, "standard_errors": {}, "definitions": {"work_of_separation_J_per_m2": "The energy to part the interface into two relaxed slabs, with the film still strained.", "shortest_distance_across_A": "The shortest distance between an atom of the substrate and one of the film.", "contact_potential_eV": "The film's work function less the substrate's, on the bare faces that join."}, "search": ["the learned potential PET-MAD, with D3's dispersion, relaxed 32 placings, and has a work of separation of 2.17 J/m² for this one", "YbIn ends, before relaxing and in one cell of its face, in YbIn, YbIn at 2.6 Å", "LuMg ends, before relaxing and in one cell of its face, in LuMg, LuMg at 2.6 Å", "the potential has no spin, and was given Ca in place of Yb"], "other_endings": [], "bonding": "shortest distance across 3.15 Å (Lu–In, the film's atom first); contacts within 1.17 times their covalent radii and 0.7 Å of both atoms' shortest: Lu–In 10.1 per nm² at 3.15 Å, Mg–Yb 10.1 per nm² at 3.35 Å, Lu–Yb 5.1 per nm² at 3.84 Å", "structure": {"cell_A": [[3.741, 0.0, 0.0], [0.0, 5.29, 0.0], [0.0, 0.0, 38.4]], "symbols": "Yb In Yb In Yb In Yb In Yb In Lu Mg Lu Mg Lu Mg Lu Mg Lu Mg", "substrate_atoms": 10, "positions_from_the_learned_potential_A": [[3.74, 0.01, 7.11], [1.87, 2.65, 7.49], [3.74, 2.65, 10.16], [1.87, 0.0, 9.86], [0.0, 0.0, 12.79], [1.87, 2.65, 12.79], [3.74, 2.64, 15.59], [1.87, 5.28, 15.38], [3.74, 0.0, 18.1], [1.87, 2.65, 18.47], [0.0, 2.63, 31.09], [1.87, 5.28, 31.29], [0.0, 5.28, 28.7], [1.87, 2.63, 28.58], [0.0, 2.64, 26.06], [1.87, 5.28, 26.06], [3.74, 5.28, 23.46], [1.87, 2.64, 23.5], [0.0, 2.63, 20.93], [1.87, 5.27, 20.87]], "relaxed_positions_A": [[3.74, 0.01, 7.11], [1.87, 2.65, 7.49], [3.74, 2.65, 10.16], [1.87, 0.0, 9.86], [0.0, 0.0, 12.79], [1.87, 2.65, 12.79], [3.74, 2.64, 15.56], [1.87, 5.29, 15.42], [3.74, -0.0, 18.08], [1.87, 2.64, 18.34], [0.0, 2.63, 31.12], [1.87, 5.28, 31.32], [0.0, 5.28, 28.73], [1.87, 2.64, 28.61], [0.0, 2.64, 26.09], [1.87, 5.28, 26.09], [3.74, 5.28, 23.44], [1.87, 2.64, 23.46], [0.0, 2.64, 20.88], [1.87, 5.28, 20.85]], "largest_force_eV_per_A": 0.006}, "run_times": ["structure search with the learned potential PET-MAD and D3 (20 atoms): 68 s on 16 vCPUs (AMD EPYC).", "r²SCAN+rVV10 relaxation of a slab in our DFT code, 3 runs (10 to 20 atoms): 38 to 149 s each on 16 vCPUs (AMD EPYC, Intel Xeon).", "r²SCAN+rVV10 single point of a slab in our DFT code, 3 runs (10 to 20 atoms): 11 to 116 s each on 16 vCPUs (AMD EPYC)."]}